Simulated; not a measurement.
{"formula": "MgTiPtZn", "space_group": "F-43m", "property": "orbital make-up of the electronic states", "method": {"name": "r²SCAN, with Löwdin's projections of the states", "program": "our DFT code", "known_error": "In our tests on 61 crystals, our DFT code and VASP agreed within 0.05 eV on a centre and 1 point on a share nine times in ten, but another choice of orbitals often changes a share by 10 to 60% of itself, and typically moves a centre by 0.1 eV, or by 0.3 for an early metal's d and 0.7 for a metal's p."}, "notes": ["Our DFT code projects the states on free atoms' orbitals, made orthogonal by Löwdin's method, and our own script averages over energy, so counts and shares are approximate.", "A shell's centre is the mean energy of the middle 80% of its filled states, over all its element's atoms, and its marks are the means around their 10% and 90% points. Its count includes its share of the bonds, so a formally empty shell has one too.", "In our tests against measurement (in arXiv:1505.05245 and arXiv:2007.11150), r²SCAN put the d states of Zn and Cd 1.6 to 3.2 eV too high.", "Energies are from the valence-band top, and states are counted down to −12 eV, or −17 for Ti 3d and Zn 3d. A shell may have gaps between its marks, so its centre is a mean and needn't be a level. Weight in a distant band can pull a mark far out, and the centre too.", "The shares of the highest filled and the lowest empty state are means over any states that are degenerate with them. Those within 0.3 eV can differ, since a flatter band nearby can outweigh that state.", "The rest of the states lies in shells that aren't named, such as most elements' outer s, or in no orbital, as between the atoms. Most metals' empty p shells aren't projected on, so their neighbours' counts and shares take in part of that weight.", "These states are calculated without spin–orbit coupling, which would split Pt 5d.", "The remaining notes are on the crystal's structure and ground state.", "In an intermetallic compound, boride, carbide or silicide of a transition metal, the gap in r²SCAN can be too wide as well as too narrow."], "structure": {"cell": {"a": 6.234}, "sites": [["Mg", "4a", 0, 0, 0], ["Ti", "4c", 0.25, 0.25, 0.25], ["Pt", "4b", 0.5, 0.5, 0.5], ["Zn", "4d", 0.75, 0.75, 0.75]], "relaxed_in": "r²SCAN", "starting_structure": "a calculated one from the Open Quantum Materials Database"}, "values": {"filled_shells": {"Ti 3d": {"electrons_per_atom": 3.3, "centre_eV": -1.47, "lower_mark_eV": -4.6, "upper_mark_eV": -0.1}, "Pt 5d": {"electrons_per_atom": 9.0, "centre_eV": -3.65, "lower_mark_eV": -5.1, "upper_mark_eV": -2.5}, "Zn 3d": {"electrons_per_atom": 10.0, "centre_eV": -7.04, "lower_mark_eV": -7.2, "upper_mark_eV": -6.6}}, "shares_within_0.3_eV_of_the_valence_band_top_percent": {"Ti 3d": 72, "Pt 5d": 6, "Zn 3d": 1, "the rest": 21}, "shares_within_0.3_eV_of_the_conduction_band_bottom_percent": {"Ti 3d": 49, "Pt 5d": 25, "the rest": 25}, "shares_of_the_highest_filled_state_percent": {"Ti 3d": 66, "Pt 5d": 14, "the rest": 20}, "shares_of_the_lowest_empty_state_percent": {"Ti 3d": 43, "Pt 5d": 32, "the rest": 24}}, "ground_state": {"method": "r²SCAN", "program": "our DFT code", "energy_above_hull_meV_per_atom": 64, "magnetic_order": "none"}, "run_times": {"this_property": ["Our DFT code, r²SCAN single point with density of states (4 atoms, 8×8×8 k-mesh, 16×16×16 k-mesh for the density of states): 16 s on 4 vCPUs (Intel Xeon)."]}}